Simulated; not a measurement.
{"formula": "Ta4N5", "space_group": "I4/m", "property": "dilute substitutional solute", "of": {"solute": "Nb", "on_the_site_of": "Ta"}, "method": {"name": "r²SCAN supercell, relaxed in a fixed cell and corrected for its strain", "program": "dft", "known_error": "In pure non-magnetic metals, plain r²SCAN missed 22 measured heats of solution by 0.13 eV on average and up to 0.5, 32 changes of volume by 0.6 Å³ and up to 3.8, with transition metals' the worst, and 18 bindings with a vacancy by 0.07 eV and up to 0.2, and all three heats at saturation were 0.3 to 0.7 eV too high; no compound was checked."}, "notes": ["One atom of Nb took the place of one of Ta in a supercell of 72 atoms that repeats every 9.7 Å, and the atoms were relaxed in the fixed cell.", "The values leave out spin–orbit coupling."], "structure": {"cell": {"a": 6.862, "c": 4.267}, "sites": [["Ta", "8h", 0.1055, 0.2832, 0], ["N", "2a", 0, 0, 0], ["N", "8h", 0.1915, 0.5916, 0]], "relaxed_in": "r²SCAN", "starting_structure": "a calculated one from the Materials Project"}, "values": {"replaces": "Ta", "heat_of_solution_from_its_element_eV": -1.72, "chemical_potential_of_the_replaced_atom_for_that_heat_from_its_element_eV": -1.7, "heat_of_solution_at_saturation_eV": -0.03, "change_of_volume_Å3_per_solute_atom": 0.5}, "ground_state": {"method": "r²SCAN", "program": "dft", "energy_above_hull_meV_per_atom": 52, "magnetic_order": "none"}, "notes_on_the_results": {"notes": ["Its heat of solution on Ta is −1.72 eV, counted from bcc Nb (space group Im-3m), so dissolving it gives off heat. By these energies the host lies above a mixture of other phases, and so can't grow in equilibrium. The conditions that those would set stand in for its growth, with a chemical potential, counted from the element at 0 K, of −1.70 eV for Ta. Those conditions are richer in its gas than 1 bar at 1000 K, so that limit isn't kept here. At saturation the heat on Ta is −0.03 eV, with chemical potentials, counted from the elements at 0 K, of −1.70 eV for Nb and −1.70 eV for Ta, in equilibrium with solid TaN from the Materials Project, solid Ta₃N₅ from the Materials Project and solid Ta₂NbN₃ from our own calculations. That heat depends on how stable solid Ta₂NbN₃ really is, for which only a predicted structure was used. With little or no cost even then, it may dissolve far beyond the dilute limit, or form a compound that isn't listed. The other elements' sites weren't calculated, and may be cheaper. The host lies 52 meV per atom above its competing phases of other formulas, and is taken as level with them for the chemical potentials, which is a convention: setting them by the host and some of those phases could move a heat by many times that much.", "Relaxing moves the nearest atoms: 6 N by 0.03 Å outwards on average. The Nb ends 0.03 Å off the site, and as nearest neighbours has 6 N at 2.10 to 2.24 Å. By the cell's stress and the host's bulk modulus, each atom of Nb would swell the crystal by 0.5 Å³, or 5% of a mean atom's volume. The Nb has next to no moment.", "No site between the atoms was calculated. The cell was relaxed again after the Nb had been pushed 0.3 Å off its place, so that no symmetry could hold it. That gained no more than 0.02 eV. A lower form may still have been missed. Zero-point motion and the entropy of vibrations are left out."]}, "run_times": {"this_property": ["Choice of a supercell: 4 s on 16 vCPUs (AMD EPYC).", "r²SCAN single point (9 atoms, 1,600 k-points): 30 s on 16 vCPUs (AMD EPYC).", "r²SCAN single point, 4 runs: from 19 s (9 atoms, 1,600 k-points) to 2.7 min (72 atoms, 200 k-points) on 16 vCPUs (AMD EPYC), summing to 4.8 min.", "r²SCAN relaxation in a fixed cell, 3 runs (72 atoms, 3×3×3 k-mesh): from 51 s (6 steps) to 1.8 min (8 steps) on 16 vCPUs (AMD EPYC), summing to 3.7 min.", "Together these used 2.4 vCPU-hours.", "Its runs, timed or not, include those on the perfect crystal, but not any shared ones behind its elements' energies and its competing phases."]}}